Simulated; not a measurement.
{"formula": "InTi3Se6", "space_group": "R-3", "property": "relaxed structure and formation energy", "method": {"name": "r²SCAN+rVV10", "program": "dft"}, "notes": ["A learned potential took the relaxation's first steps, and DFT finished it. No distortion of lower symmetry was looked for, except any that an order of spins or orbitals brings, so the crystal may be unstable against one.", "The hull is built from a list of measured and predicted phases of these elements, in the same method. Most of those were relaxed by a learned potential and then loosely by DFT, which in a few left the potential's cell as it was.", "In our tests the cohesive energies of 22 transition metals missed by 0.4 eV per atom on average, and a compound carries its elements' errors in proportion.", "The states at the Fermi level are averaged over about 0.1 eV.", "A label such as Ti1 counts that element's sites, in the structure's order.", "The formation energy is relative to fcc In, ω-Ti (lower in r²SCAN+rVV10 than its usual form) and trigonal Se.", "Our list of phases has no other structure of this formula, so none was compared."], "structure": {"cell": {"a": 6.165, "c": 23.249}, "sites": [["In", "3a", 0, 0, 0], ["Ti", "3b", 0, 0, 0.5], ["Ti", "6c", 0, 0, 0.1678], ["Se", "18f", 0.0004, 0.3326, 0.4341]], "relaxed_in": "r²SCAN+rVV10", "before_relaxation": {"source": "a calculated one from the Open Quantum Materials Database", "space_group": "R-3", "cell": {"a": 6.146, "c": 24.077}, "sites": [["In", "3a", 0, 0, 0], ["Ti", "3b", 0, 0, 0.5], ["Ti", "6c", 0, 0, 0.167], ["Se", "18f", 0.0003, 0.3328, 0.4355]]}}, "values": {"formation_energy_eV_per_atom": -1.165, "energy_above_hull_meV_per_atom": 52, "cohesive_energy_eV_per_atom": 4.53, "band_gap_eV": 0.0, "states_at_fermi_level_per_eV_per_atom": 0.42, "unenhanced_sommerfeld_coefficient_mJ_per_K2_per_mol_of_atoms": 0.98, "density_g_per_cm3": 4.77, "volume_Å3_per_atom": 25.51, "magnetic_order": "none", "dimensions_of_bonding": 3, "is_polar": false, "nearest_neighbours_Å": {"Ti–Se": 2.55, "In–Se": 3.12}, "neighbours": {"In": "6 Se at 3.12 Å", "Ti1": "6 Se at 2.56 Å [TiSe₆ octahedron]", "Ti2": "6 Se (3 at 2.55 and 3 at 2.58 Å) [TiSe₆ octahedron]", "Se": "3 Ti (1 at 2.55, 1 at 2.56 and 1 at 2.58 Å) and 1 In at 3.12 Å"}, "shortest_distances_of_other_pairs_Å": {"Ti–Ti": 3.56, "In–Ti": 3.9}, "lowest_mixture_of_other_formulas": [{"formula": "Ti5Se8", "space_group": "C2/m", "share_of_atoms": 0.569, "formation_energy_eV_per_atom": -1.369, "structure_is_by_analogy": true}, {"formula": "Ti13Se24", "space_group": "P-1", "share_of_atoms": 0.231, "formation_energy_eV_per_atom": -1.328, "structure_is_by_analogy": true}, {"formula": "InSe", "space_group": "R3m", "share_of_atoms": 0.2, "formation_energy_eV_per_atom": -0.654, "structure_is_from": "the Materials Project"}], "energy_above_that_mixture_meV_per_atom": 52}, "notes_on_the_results": {"notes": ["Through its 6 Se, In shares faces with 2 Ti, and corners with 12 Ti. Through its 6 Se, Ti1 shares edges with 6 Ti, and corners with 6 In. Through its 6 Se, Ti2 shares a face with 1 In, edges with 6 Ti, and corners with 3 In.", "The relaxed crystal is itself among the listed phases, one from OQMD.", "No lower state came from starting with parallel or opposed spins."], "on_the_method": {"known_error": "On compounds with a large volume per atom in our tests, it missed measured formation enthalpies by 0.06 eV per atom and volumes by 1.7% on average. Its competing phases and elements may have used any of our builds. Put on one zero, their energies agreed within 0.13 meV per atom in nine of ten, but about one magnetic run in fifty ended in another state."}}, "run_times": {"relaxation_and_ground_state": ["The learned potential PET-MAD, first guess at the structure, which DFT may not use (10 atoms): 13 s on 4 vCPUs (AMD EPYC).", "r²SCAN+rVV10 single point, 3 runs (10 atoms): from 14 s (49 k-points, spin-polarised) to 18 s (200 k-points, light settings) on 4 vCPUs (AMD EPYC), summing to 48 s.", "r²SCAN+rVV10 single point, 8 runs (spin-polarised, light settings): from 8 s (10 atoms, 196 k-points) to 22 s (20 atoms, 100 k-points) on 16 vCPUs (AMD EPYC), summing to 1.8 min.", "r²SCAN+rVV10 relaxation, 2 runs (10 atoms): 13 s (196 k-points, 6 steps) and 13 s (320 k-points, 4 steps) on 16 vCPUs (AMD EPYC).", "r²SCAN+rVV10 single point with band energies (10 atoms, 196 k-points, bands at 182 k-points): 19 s on 16 vCPUs (AMD EPYC).", "Together these used 44 vCPU-minutes."]}}